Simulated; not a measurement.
{"material": "amorphous Si₀.₇Ta₀.₃O₂.₁₅ on AlGaAs₂", "family": "amorphous insulators on silicon, germanium and other cubic channels", "design": {"channel": "AlGaAs2", "host": "Si", "guest": "Ta", "share": 0.3, "nitrogen": 0}, "what": "one cell of amorphous Si₀.₇Ta₀.₃O₂.₁₅", "formula": "Ta10O73Si24", "method": "Quenched from the melt with the learned potential PET-MAD, which also gave the vibrations, and relaxed with its cell in r²SCAN (our DFT code). The gap with vibrations is from one snapshot, so its difference from the gap at rest is noisy. A gap is at Γ. It passes over one filled level for every 20 anions, and up to as many empty ones that are spread over fewer than ten atoms. The optical permittivity is from r²SCAN in VASP.", "check_against_measurements": {"summary": "This method failed its check, against internal photoemission from one group on 12 channels and photoemission from seven groups on silicon. Between channels, a change in the insulator's conduction edge over the channel's valence edge was 0.68 eV off (root mean square), where 0.5 was allowed and predicting no change gives 0.70. A change of insulator was 0.69 eV off for electrons, against 0.64, and 0.87 for holes, against 0.92. Without silica, both were about twice as far off as predicting no change. Against internal photoemission, the conduction edges of insulators other than silica lay 0.5 eV too low on silicon, on average, and 0.5 eV too high on germanium. Barriers for holes were 0.7 eV too high on average, and Al₂O₃'s and HfO₂'s on silicon 0.9 to 2.3 eV too high. Nine of the alloy channels weren't compared, SiGe among them. The channel's gap, which the barrier for electrons subtracts, is unchecked, as are the density, the permittivity and the bonds.", "properties": {}}, "caveats": ["By our own rule, a cell is partly crystallised if its cations' strongest Bragg peak is over half a perfect crystal's. Glassy ones have 0.15 to 0.4 of it, and some lie between.", "The hybrid's gaps of these glasses can miss those of real films by about 2 eV either way. Silica's is 9.9 eV against a measured 8.9 (Afanas'ev and Stesmans, 2000)."], "quench_ps": 13.8, "partly_crystallised": false, "density_g_cm3": 3.511, "optical_permittivity_zz": 2.445, "gap_ev": {"r2scan": 4.998, "hse06": 5.924, "dielectric_dependent_pbe0": 8.268, "dielectric_dependent_pbe0_with_vibrations": 8.105}, "cations": {"Si": {"anions_around": 4.0, "median_bond_angstrom": 1.619}, "Ta": {"anions_around": 5.2, "median_bond_angstrom": 1.931}}, "largest_force_left_ev_angstrom": 0.03, "structure_from_learned_potential": {"lattice_angstrom": [[11.993, 0.0, 0.0], [0.0, 11.993, 0.0], [0.0, 0.0, 11.993]], "sites_fractional": [["Ta", 0.544, 0.7157, 0.9864], ["Si", 0.9938, 0.7754, 0.3439], ["Ta", 0.8904, 0.1456, 0.4837], ["O", 0.8672, 0.5008, 0.5408], ["Si", 0.8776, 0.7554, 0.996], ["O", 0.7623, 0.4534, 0.1539], ["Si", 0.5032, 0.2886, 0.276], ["O", 0.3971, 0.8114, 0.9868], ["O", 0.3255, 0.7093, 0.2846], ["O", 0.9937, 0.3501, 0.6403], ["O", 0.1605, 0.3181, 0.3787], ["Ta", 0.2985, 0.6552, 0.9549], ["O", 0.2176, 0.1123, 0.1981], ["O", 0.2118, 0.3088, 0.9866], ["O", 0.7103, 0.1429, 0.5717], ["O", 0.7048, 0.8539, 0.3418], ["O", 0.0788, 0.8141, 0.4411], ["O", 0.9169, 0.8772, 0.3011], ["Si", 0.1891, 0.8706, 0.8116], ["Ta", 0.7821, 0.1575, 0.728], ["Si", 0.1149, 0.313, 0.6849], ["Si", 0.5855, 0.0844, 0.9048], ["O", 0.8305, 0.2083, 0.8689], ["O", 0.6354, 0.7805, 0.8962], ["O", 0.8016, 0.8578, 0.0403], ["O", 0.0704, 0.7449, 0.2376], ["O", 0.0442, 0.4944, 0.4033], ["Si", 0.1181, 0.2256, 0.9379], ["Si", 0.3817, 0.9403, 0.9491], ["O", 0.7868, 0.318, 0.6768], ["O", 0.493, 0.9889, 0.8941], ["O", 0.3911, 0.4724, 0.6583], ["O", 0.1484, 0.9189, 0.1131], ["O", 0.8405, 0.6348, 0.0413], ["O", 0.2514, 0.4832, 0.491], ["O", 0.9204, 0.6716, 0.3937], ["Si", 0.7988, 0.9408, 0.307], ["O", 0.8283, 0.9988, 0.766], ["Si", 0.3152, 0.1023, 0.2927], ["Ta", 0.9302, 0.8816, 0.773], ["O", 0.5562, 0.2746, 0.4018], ["O", 0.7655, 0.0039, 0.193], ["O", 0.1894, 0.8701, 0.6786], ["O", 0.6472, 0.3709, 0.9932], ["Ta", 0.5594, 0.1837, 0.5304], ["Si", 0.4342, 0.3608, 0.7213], ["O", 0.5263, 0.198, 0.9458], ["O", 0.2605, 0.1321, 0.4132], ["O", 0.8786, 0.7617, 0.8594], ["O", 0.2036, 0.7062, 0.0737], ["Si", 0.3049, 0.3828, 0.9258], ["O", 0.2546, 0.5087, 0.9173], ["O", 0.2807, 0.803, 0.4983], ["O", 0.8014, 0.2493, 0.089], ["O", 0.6767, 0.0408, 0.9939], ["O", 0.4195, 0.1822, 0.2609], ["O", 0.4367, 0.4042, 0.2584], ["O", 0.6386, 0.1165, 0.7832], ["O", 0.4425, 0.6356, 0.8895], ["O", 0.5072, 0.8026, 0.3954], ["Si", 0.2646, 0.5112, 0.6228], ["O", 0.8578, 0.297, 0.4722], ["O", 0.9994, 0.2554, 0.9942], ["Si", 0.8723, 0.3735, 0.588], ["Si", 0.1589, 0.2083, 0.4555], ["Si", 0.7423, 0.582, 0.1184], ["O", 0.7354, 0.6556, 0.2321], ["O", 0.2329, 0.5035, 0.2792], ["O", 0.1698, 0.2343, 0.588], ["O", 0.4676, 0.2632, 0.6339], ["O", 0.2407, 0.6421, 0.6396], ["O", 0.3392, 0.0143, 0.0531], ["Si", 0.5348, 0.3326, 0.9333], ["Ta", 0.3597, 0.8298, 0.3716], ["Si", 0.2094, 0.0367, 0.0861], ["O", 0.3469, 0.9701, 0.3], ["O", 0.3847, 0.5927, 0.0938], ["O", 0.5204, 0.6087, 0.2969], ["O", 0.0418, 0.6316, 0.5717], ["O", 0.9831, 0.8285, 0.6431], ["O", 0.1797, 0.4311, 0.6925], ["O", 0.5404, 0.3763, 0.8046], ["O", 0.0034, 0.7794, 0.0325], ["O", 0.4228, 0.3819, 0.9925], ["O", 0.8895, 0.062, 0.0213], ["Si", 0.7815, 0.989, 0.0605], ["Si", 0.7039, 0.3395, 0.1112], ["Si", 0.965, 0.5746, 0.4784], ["Ta", 0.1423, 0.7587, 0.5775], ["O", 0.211, 0.7448, 0.8561], ["O", 0.8147, 0.041, 0.3973], ["O", 0.3339, 0.3237, 0.8062], ["O", 0.6111, 0.2863, 0.1936], ["O", 0.9179, 0.1251, 0.6321], ["O", 0.1087, 0.2441, 0.8024], ["Si", 0.1711, 0.4522, 0.3869], ["Si", 0.1078, 0.7889, 0.1159], ["O", 0.1487, 0.102, 0.9838], ["O", 0.0645, 0.9189, 0.8441], ["Si", 0.88, 0.195, 0.9946], ["O", 0.6272, 0.5947, 0.0503], ["Ta", 0.6095, 0.742, 0.2765], ["Ta", 0.3809, 0.5556, 0.2403], ["O", 0.4922, 0.0611, 0.4953], ["O", 0.2849, 0.9509, 0.856], ["O", 0.0383, 0.1448, 0.4339], ["O", 0.5614, 0.7936, 0.1424]]}, "structure_after_r2scan": {"lattice_angstrom": [[12.169, 0.128, 0.08], [0.128, 11.776, 0.559], [0.08, 0.559, 12.078]], "sites_fractional": [["Ta", 0.5503, 0.7274, 0.9939], ["Si", 0.9974, 0.7941, 0.3403], ["Ta", 0.8804, 0.1418, 0.4744], ["O", 0.8661, 0.5039, 0.5209], ["Si", 0.8926, 0.7513, 0.0233], ["O", 0.7567, 0.4387, 0.1631], ["Si", 0.5057, 0.2751, 0.2909], ["O", 0.3994, 0.8222, 0.9885], ["O", 0.3328, 0.7101, 0.2771], ["O", 0.9948, 0.3441, 0.6156], ["O", 0.1648, 0.3242, 0.3907], ["Ta", 0.3116, 0.6588, 0.9594], ["O", 0.2246, 0.1164, 0.1876], ["O", 0.1893, 0.317, 0.9724], ["O", 0.7226, 0.1346, 0.5656], ["O", 0.711, 0.8448, 0.3433], ["O", 0.0582, 0.8376, 0.4464], ["O", 0.9176, 0.8905, 0.2781], ["Si", 0.1977, 0.878, 0.7978], ["Ta", 0.7909, 0.1519, 0.7208], ["Si", 0.1094, 0.2993, 0.6713], ["Si", 0.5892, 0.087, 0.8891], ["O", 0.8211, 0.2067, 0.8591], ["O", 0.6332, 0.807, 0.9017], ["O", 0.8052, 0.8491, 0.0546], ["O", 0.0924, 0.7562, 0.2552], ["O", 0.0471, 0.5056, 0.3913], ["Si", 0.1028, 0.2291, 0.9306], ["Si", 0.3798, 0.9528, 0.9348], ["O", 0.7896, 0.3148, 0.6595], ["O", 0.489, 0.0044, 0.8769], ["O", 0.3823, 0.4812, 0.6517], ["O", 0.1706, 0.9163, 0.1147], ["O", 0.8615, 0.627, 0.0794], ["O", 0.2471, 0.504, 0.4833], ["O", 0.9206, 0.6867, 0.382], ["Si", 0.7951, 0.9426, 0.2991], ["O", 0.8353, 0.993, 0.7766], ["Si", 0.3098, 0.1011, 0.291], ["Ta", 0.9395, 0.8738, 0.7866], ["O", 0.5497, 0.2513, 0.4184], ["O", 0.7462, 0.0041, 0.1843], ["O", 0.1894, 0.8737, 0.6665], ["O", 0.622, 0.3853, 0.011], ["Ta", 0.5631, 0.1755, 0.5632], ["Si", 0.4324, 0.3716, 0.7265], ["O", 0.5461, 0.2024, 0.9365], ["O", 0.2464, 0.1208, 0.4067], ["O", 0.8949, 0.7534, 0.8875], ["O", 0.2109, 0.6995, 0.077], ["Si", 0.2982, 0.3796, 0.9258], ["O", 0.2686, 0.5155, 0.9188], ["O", 0.2632, 0.7875, 0.4858], ["O", 0.7846, 0.2463, 0.0736], ["O", 0.6776, 0.0272, 0.9751], ["O", 0.4169, 0.1785, 0.2702], ["O", 0.4456, 0.3981, 0.2687], ["O", 0.6384, 0.1201, 0.7618], ["O", 0.4564, 0.6489, 0.898], ["O", 0.5045, 0.7927, 0.4005], ["Si", 0.2551, 0.5123, 0.6167], ["O", 0.8558, 0.2993, 0.4557], ["O", 0.9832, 0.2593, 0.9814], ["Si", 0.8738, 0.3708, 0.5664], ["Si", 0.151, 0.1999, 0.4554], ["Si", 0.749, 0.5757, 0.1368], ["O", 0.7294, 0.6363, 0.2506], ["O", 0.2408, 0.5045, 0.274], ["O", 0.1632, 0.2106, 0.5883], ["O", 0.4786, 0.2766, 0.6494], ["O", 0.2206, 0.6376, 0.6494], ["O", 0.3393, 0.0313, 0.0309], ["Si", 0.5265, 0.3377, 0.9399], ["Ta", 0.3586, 0.8194, 0.3696], ["Si", 0.2157, 0.0423, 0.0812], ["O", 0.3478, 0.9676, 0.299], ["O", 0.4041, 0.595, 0.0972], ["O", 0.5201, 0.6012, 0.3112], ["O", 0.0377, 0.631, 0.5584], ["O", 0.9849, 0.8135, 0.6617], ["O", 0.1774, 0.4142, 0.6765], ["O", 0.527, 0.4004, 0.8136], ["O", 0.0128, 0.7866, 0.0559], ["O", 0.4077, 0.3574, 0.0009], ["O", 0.8828, 0.0593, 0.0202], ["Si", 0.7759, 0.983, 0.0571], ["Si", 0.6932, 0.3341, 0.1166], ["Si", 0.966, 0.5809, 0.4649], ["Ta", 0.1292, 0.7618, 0.5775], ["O", 0.2272, 0.7513, 0.8542], ["O", 0.8141, 0.0401, 0.3841], ["O", 0.332, 0.3261, 0.8099], ["O", 0.6132, 0.2691, 0.2094], ["O", 0.9192, 0.1181, 0.6229], ["O", 0.0955, 0.2358, 0.7957], ["Si", 0.1731, 0.4609, 0.3846], ["Si", 0.1248, 0.7878, 0.1256], ["O", 0.1375, 0.104, 0.9859], ["O", 0.0735, 0.9191, 0.8384], ["Si", 0.8677, 0.1954, 0.9853], ["O", 0.6487, 0.6091, 0.0537], ["Ta", 0.6118, 0.7357, 0.2881], ["Ta", 0.39, 0.5529, 0.2454], ["O", 0.4904, 0.0533, 0.5563], ["O", 0.2869, 0.9619, 0.839], ["O", 0.0306, 0.1475, 0.4298], ["O", 0.566, 0.7924, 0.1512]]}, "run_times": ["r²SCAN and HSE06 on the channel's crystal in our DFT code (8 atoms): 41 s on 16 vCPUs (AMD EPYC).", "melt, quench and vibrations of the glass with PET-MAD, 6 runs (107 atoms): 2,480 to 3,565 s each on 4 vCPUs (AMD EPYC).", "r²SCAN relaxation of the glass in our DFT code, 6 runs (107 atoms): 156 to 542 s each on 16 vCPUs (Intel Xeon).", "levels of the glass in our DFT code, once with HSE06 and twice with dielectric-dependent PBE0, 6 runs (107 atoms): 221 to 719 s each on 16 vCPUs (AMD EPYC, Intel Xeon).", "melt and quench of the insulator on the channel with PET-MAD, 10 runs (245 atoms): 529 to 1,305 s each on 16 vCPUs (AMD EPYC, Intel Xeon).", "r²SCAN relaxation of the stack in our DFT code, 10 runs (245 atoms): 223 to 1,096 s each on 16 vCPUs (AMD EPYC, Intel Xeon)."]}